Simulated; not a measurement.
{"formula": "UMoO4", "space_group": "Cmmm", "property": "orbital make-up of the electronic states", "method": {"name": "r²SCAN+U (U = 1 eV on uranium and 2.7 eV on Mo), with Löwdin's projections of the states", "program": "dft", "known_error": "We haven't tested it with a U on an f shell, and without a U another choice of orbitals often changes a share by 10 to 60% of itself, and typically moves a centre by 0.1 eV, or by 0.3 for an early metal's d and 0.7 for a metal's p."}, "notes": ["The DFT code projects the states on free atoms' orbitals, made orthogonal by Löwdin's method, and our own script averages over energy, so counts and shares are approximate.", "A shell's centre is the mean energy of the middle 80% of its filled states, over all its element's atoms, and its marks are the means around their 10% and 90% points. Its count includes its share of the bonds, so a formally empty shell has one too.", "What a shell has below the lowest energy that is counted, as in the 2s bands of N, O and F, is left out, so its count can be short.", "Energies are from the valence-band top, and states are counted down to −12 eV. A shell may have gaps between its marks, so its centre is a mean and needn't be a level. Weight in a distant band can pull a mark far out, and the centre too.", "The U lowers the filled states of the shell that it acts on and raises the empty ones, so these figures depend on its size.", "In reality the 5f states of U are much changed by spin–orbit coupling and by correlation, which are left out, so their figures are only a rough guide.", "The shares of the highest filled and the lowest empty state are means over any states that are degenerate with them. Those within 0.3 eV can differ, since a flatter band nearby can outweigh that state.", "The rest of the states lies in shells that aren't named, such as most elements' outer s, or in no orbital, as between the atoms. Most metals' empty p shells aren't projected on, so their neighbours' counts and shares take in part of that weight.", "The d shell of U is wide enough to take in part of the neighbours' states, so its weight in the filled states can be too high.", "The remaining notes are on the crystal's structure and ground state.", "The ground state's moments on uranium are the spins alone, without the orbital moments that spin–orbit coupling brings. The real moments on uranium, and their order, may be quite different, or they may vanish.", "The gap in r²SCAN+U may be too narrow, but a U on Mo or W can also open a gap in a crystal that is really a metal.", "r²SCAN+U can choose the wrong magnetic order, or give one to a crystal that really has none."], "caution": "The crystal's structure or ground state is in some doubt; see the notes after the results.", "structure": {"cell": {"a": 6.799, "b": 6.878, "c": 3.474}, "sites": [["U", "2a", 0, 0, 0], ["Mo", "2c", 0.5, 0, 0.5], ["O", "4g", 0.3102, 0, 0], ["O", "4j", 0, 0.1932, 0.5]], "relaxed_in": "r²SCAN+U (U = 1 eV on uranium and 2.7 eV on Mo)", "starting_structure": "a calculated one from the Alexandria database"}, "values": {"filled_shells": {"U 6d": {"electrons_per_atom": 1.5, "centre_eV": -5.01, "lower_mark_eV": -6.2, "upper_mark_eV": -2.8}, "U 5f": {"electrons_per_atom": 2.5, "centre_eV": -2.27, "lower_mark_eV": -4.7, "upper_mark_eV": -0.7}, "Mo 4d": {"electrons_per_atom": 4.0, "centre_eV": -3.09, "lower_mark_eV": -5.9, "upper_mark_eV": -0.6}, "O 2p": {"electrons_per_atom": 4.7, "centre_eV": -4.06, "lower_mark_eV": -5.8, "upper_mark_eV": -2.3}}, "shares_within_0.3_eV_of_the_valence_band_top_percent": {"Mo 4d": 48, "O 2p": 39, "U 5f": 9, "U 6d": 1, "the rest": 3}, "shares_within_0.3_eV_of_the_conduction_band_bottom_percent": {"U 5f": 93, "O 2p": 2, "U 6d": 2, "Mo 4d": 2, "the rest": 2}, "shares_of_the_highest_filled_state_percent": {"O 2p": 50, "Mo 4d": 49, "the rest": 1}, "shares_of_the_lowest_empty_state_percent": {"U 5f": 96, "Mo 4d": 3, "the rest": 1}, "other_spins_edge_below_the_valence_band_top_eV": 1.72, "other_spins_edge_above_the_conduction_band_bottom_eV": 0.69, "top_and_bottom_have_opposite_spins": false}, "ground_state": {"method": "r²SCAN+U", "program": "dft", "energy_above_hull_meV_per_atom": 18, "magnetic_order": "ferromagnetic"}, "notes_on_the_results": {"notes": ["The remaining notes are on the crystal's structure and ground state.", "The crystal lies 18 meV per atom above another structure of this formula, one built by analogy with a form of CrUO₄, in space group Pbcn.", "The electrons with a U may settle in several states, and this is the lowest that a search found in this cell.", "A U works against bonds between atoms of Mo or W, and favours moments in their place. In this crystal, atoms of Mo or W have moments, and their polyhedra share edges or faces. Not all such neighbours really bond. But if these do, their moments, their couplings and the gap may be false, and a form with shorter bonds may be more stable. An oxide may also seem much more stable than it is: of 36 with such moments, the U lowered the energy above the hull in 28, and by over 100 meV per atom in 11."]}, "run_times": {"this_property": ["r²SCAN+U single point with density of states (6 atoms, 175 k-points, 2,304-point k-mesh for the density of states, spin-polarised): 15 s on 16 vCPUs (Intel Xeon)."]}}